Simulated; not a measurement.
{"formula": "Pd3P2S8", "space_group": "P-3m1", "property": "an insulator's gap by GW with its levels iterated, and r²SCAN's screening held", "method": {"name": "evGW₀, starting from the crystal as relaxed in r²SCAN+rVV10", "program": "VASP 6.6.1; our DFT code", "as_run": ["evGW₀, by VASP on top of our DFT code's G₀W₀, on the structure that r²SCAN+rVV10 relaxed in our DFT code, without spin–orbit coupling or phonons. The levels in G are iterated, while the orbitals and the screening stay r²SCAN's."], "by_quantity": ["band gap, least direct gap: evGW₀"], "in_general": "The quasiparticle levels are put back into the Green's function until they reproduce themselves, while the orbitals and the screening stay r²SCAN's. That suits s and p semiconductors, and fails where r²SCAN's bands are poor. Spin–orbit coupling and phonons are left out. On nine simple solids it missed measured gaps, with phonons' effect removed, by 0.1 eV on average and 0.4 at worst. Our DFT code calculates the first step and VASP the further cycles. Our own scripts extrapolate the first step in plane waves and k-points, add the cycles' change, and interpolate onto denser bands."}, "notes": ["evGW₀, by VASP on top of our DFT code's G₀W₀, on the structure that r²SCAN+rVV10 relaxed in our DFT code, without spin–orbit coupling or phonons. The levels in G are iterated, while the orbitals and the screening stay r²SCAN's."], "values": {"band_gap_by_evGW₀_in_eV": 2.84, "least_direct_gap_by_evGW₀_in_eV": 2.93}, "structure": {"cell": {"a": 6.882, "c": 7.242}, "sites": [["Pd", "3e", 0.5, 0, 0], ["P", "2d", "1/3", "2/3", 0.3333], ["S", "2d", "1/3", "2/3", 0.5972], ["S", "6i", 0.1794, 0.8206, 0.1872]], "relaxed_in": "r²SCAN+rVV10", "starting_structure": "a measured one from the Crystallography Open Database"}, "notes_on_the_results": {"notes": ["Band gap by evGW₀: 2.84 eV, indirect, from A to K. The least direct gap is 2.93 eV, at K.", "Between the two edge states r²SCAN gives a gap of 1.70 eV, one step of GW from it gives 2.64 and evGW₀ gives 2.84.", "One step keeps only the share Z of the correction, 0.73 at the top and 0.74 at the bottom, and iterating the levels restores part of the rest.", "Convergence: the first step is our DFT code's, extrapolated in its k-mesh and basis, with a remainder that is fitted to higher cutoffs in small cells. What the cycles add to it is VASP's, on 8 k-points with the screening cut off at 100 eV. The numerical error is about ±0.08 eV, its largest part from the first step's extrapolations."], "on_the_method": {"caveats": ["The numerical error is about ±0.08 eV, its largest part from the first step's extrapolations."], "uncertainty_of_the_calculation": {"band gap": "0.08 eV"}}}, "run_times": {"this_calculation": ["Our DFT code, G₀W₀@r²SCAN quasiparticle energies with their ground state, 5 runs (13 atoms): from 14 s (2×2×2 k-mesh, 730 bands, 100 eV screening cutoff) to 56 s (6 k-points, 1,485 bands, 165 eV screening cutoff) on 4 vCPUs (AMD EPYC), summing to 2.1 min.", "Our DFT code, G₀W₀@r²SCAN quasiparticle energies with their ground state (13 atoms, 6 k-points, 2,883 bands, 260 eV screening cutoff): 76 s on 16 vCPUs (AMD EPYC).", "Our DFT code, r²SCAN+rVV10 single point with band energies (13 atoms, 48 k-points, bands at 3 k-points): 6 s on 4 vCPUs (AMD EPYC)."]}}